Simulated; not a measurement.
{"formula": "La2Pd2Al3", "space_group": "C2/m", "property": "relaxed structure and formation energy", "method": {"name": "r²SCAN", "program": "dft", "known_error": "On alloys and other crystals with few anions or none in our tests, it missed measured formation enthalpies by 0.05 eV per atom and volumes by 1.5% on average. Its competing phases and elements may have used any of our builds. Put on one zero, their energies agreed within 0.13 meV per atom in nine of ten, but about one magnetic run in fifty ended in another state."}, "notes": ["A learned potential took the relaxation's first steps, and DFT finished it. No distortion of lower symmetry was looked for, except any that an order of spins or orbitals brings, so the crystal may be unstable against one.", "The hull is built from a list of measured and predicted phases of these elements, in the same method. Most of those were relaxed by a learned potential and then loosely by DFT, which in a few left the potential's cell as it was.", "In our tests the cohesive energies of 22 transition metals missed by 0.4 eV per atom on average, and a compound carries its elements' errors in proportion.", "The states at the Fermi level are averaged over about 0.1 eV.", "A label such as Al1 counts that element's sites, in the structure's order.", "The formation energy is relative to double hcp La, fcc Pd (ferromagnetic in r²SCAN, unlike the real metal; the moments lower that metal by about 10 meV per Pd atom) and fcc Al.", "Our list of phases has no other structure of this formula, so none was compared."], "values": {"formation_energy_eV_per_atom": -0.775, "energy_above_hull_meV_per_atom": 33, "cohesive_energy_eV_per_atom": 4.61, "band_gap_eV": 0.0, "states_at_fermi_level_per_eV_per_atom": 0.64, "unenhanced_sommerfeld_coefficient_mJ_per_K2_per_mol_of_atoms": 1.5, "density_g_per_cm3": 6.28, "volume_Å3_per_atom": 21.61, "magnetic_order": "none", "dimensions_of_bonding": 3, "is_polar": false, "nearest_neighbours_Å": {"Pd–Al": 2.52, "La–Pd": 3.09}, "neighbours": {"La": "4 Pd (1 at 3.09, 1 at 3.24 and 2 at 3.28 Å), 8 Al at 3.34 to 3.53 Å and 3 La (1 at 3.62 and 2 at 3.70 Å)", "Pd": "5 Al (1 at 2.52 and 4 at 2.63 Å), 4 La (1 at 3.09, 1 at 3.24 and 2 at 3.28 Å) and 1 Pd at 3.09 Å", "Al1": "4 Pd at 2.63 Å, 2 Al at 2.74 Å and 6 La (4 at 3.49 and 2 at 3.53 Å) [icosahedron]", "Al2": "3 Pd (1 at 2.52 and 2 at 2.63 Å), 3 Al (1 at 2.74 and 2 at 2.90 Å) and 5 La (2 at 3.34, 1 at 3.39 and 2 at 3.49 Å)"}, "lowest_mixture_of_other_formulas": [{"formula": "LaPdAl", "space_group": "Pnma", "share_of_atoms": 0.571, "formation_energy_eV_per_atom": -0.838, "structure_is_by_analogy": true}, {"formula": "La3Pd2Al7", "space_group": "R-3m", "share_of_atoms": 0.286, "formation_energy_eV_per_atom": -0.714, "structure_is_from": "Alexandria"}, {"formula": "LaPd2Al3", "space_group": "P6/mmm", "share_of_atoms": 0.143, "formation_energy_eV_per_atom": -0.877, "structure_is_from": "the Materials Project"}], "energy_above_that_mixture_meV_per_atom": 33}, "structure": {"cell": {"a": 11.134, "b": 4.268, "c": 7.332, "beta": 119.75}, "sites": [["La", "4i", 0.3635, 0, 0.2278], ["Pd", "4i", 0.3643, 0, 0.787], ["Al", "2a", 0, 0, 0], ["Al", "4i", 0.1485, 0, 0.4307]], "relaxed_in": "r²SCAN", "before_relaxation": {"source": "a calculated one from the Alexandria database", "space_group": "C2/m", "cell": {"a": 11.031, "b": 4.3, "c": 7.31, "beta": 119.02}, "sites": [["La", "4i", 0.3609, 0, 0.2268], ["Pd", "4i", 0.3646, 0, 0.7852], ["Al", "2a", 0, 0, 0], ["Al", "4i", 0.1431, 0, 0.4317]]}}, "notes_on_the_results": {"notes": ["The relaxed crystal is itself among the listed phases, one from Alexandria.", "No lower state came from starting with parallel or opposed spins."]}, "run_times": {"relaxation_and_ground_state": ["The learned potential PET-MAD, first guess at the structure, which DFT may not use (7 atoms): 11 s on 4 vCPUs (AMD EPYC).", "r²SCAN single point, 8 runs (7 atoms): from 9 s (256 k-points, light settings) to 26 s (200 k-points, spin-polarised, light settings) on 4 vCPUs (AMD EPYC), summing to 2.1 min.", "r²SCAN single point, 5 runs: from 10 s (7 atoms, 648 k-points) to 41 s (14 atoms, 128 k-points, spin-polarised, light settings) on 16 vCPUs (AMD EPYC), summing to 97 s.", "r²SCAN relaxation, 2 runs (7 atoms, 5 steps): 10 s (240 k-points) and 17 s (648 k-points) on 16 vCPUs (AMD EPYC).", "r²SCAN single point with band energies (7 atoms, 288 k-points, bands at 386 k-points): 11 s on 16 vCPUs (AMD EPYC).", "Together these used 45 vCPU-minutes."]}}